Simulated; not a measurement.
{"subject": "Diffusion of As along the (10-11)[1-210] symmetric tilt boundary of Ru (hcp)", "series": ["Solutes and the host's own atoms diffusing along the (10-11)[1-210] symmetric tilt boundary of Ru (hcp), in which the moving element changes", "Diffusion of As along grain boundaries of Ru (hcp), in which the boundary changes", "Diffusion of As along the (10-11)[1-210] symmetric tilt boundary of metals, in which the host changes"], "method": "Plane-wave PAW r²SCAN, at a cutoff of 450 eV, with no spin–orbit coupling, zero-point energy, tunnelling or entropy. The periodic cell has 140 sites and one defect, 8.3 Å from its images. Its size is fixed, as are the atoms at its second boundary, 14.4 Å away. The perfect crystal's cell has 96 sites, and meshes that are about as dense. A learned potential proposed the defect's forms and the hops between them, some of several atoms at once, within about 4.5 Å of the boundary. An optimiser of ours then relaxed on r²SCAN's forces the forms that might be lowest, and the forms and saddles of the lowest routes, aiming at 0.03 eV/Å, on 6 k-points and with a Gaussian smearing of 0.25 eV. Those runs had no spin. It passed by those of the host's hops that the potential, corrected by the case's DFT results, put about 0.3 eV or more under their route's top. Hops in which atoms pass from site to site in a ring round the cell were left out. Each relaxed hop was traced from end to end, in steps that move no atom by more than about 1 Å, so a short one may have no points but its ends and its top. No frequencies were calculated. Each energy is a single point on 29 k-points, with a search for lower electronic states, extrapolated from a smearing of 0.15 eV. There the program solves a few k-points and interpolates to the rest, and the search's trials take a coarser mesh. The other methods are such single points on r²SCAN's deciding structures, on 29 k-points, scaled to their own volume of Ru: PBEsol (360 eV, lengths × 0.9954) and RPBE (360 eV, lengths × 1.0116). Lengths, charges and moments are r²SCAN's. A route is a chain of hops that carries As on without end, at least partly along the named direction, and its migration barrier is its highest point over that defect's lowest form. A guest and its vacancy or extra atom travel together, within about half the cell's width, so routes on which they part are left out. Each activation energy counts from the lowest state in its own cell, so where the boundary binds the mover it can have a higher one than the crystal and still carry more. An activation energy adds the cost of forming that defect from the lowest state of As in the same cell, with the host's atoms taken from or given to the perfect crystal.", "known_errors": "In random cases without a gap, a second search, twice as hard and on another potential, changed the easiest direction's value by 0.03 eV on average (2% of the mean value), and by over 0.1 eV in 4 of 32, and the other direction's by 0.02 eV on average (1% of the mean value), and by over 0.1 eV in 3 of 32. In tests, mostly of metals' grain boundaries, a new search in a cell of about twice the area changed the easiest direction's value by 0.15 eV on average (8% of the mean value), and by over 0.1 eV in 7 of 12, and the other direction's by 0.13 eV on average (6% of the mean value), and by over 0.1 eV in 3 of 11. One ordered boundary or interface at 0 K isn't a real one, which is more disordered and has many routes.", "lab_check": "This sort missed its lab check, of activation energies in metals. Differences between guests in one metal were off by 0.41 eV, or 148% of their measured size. Differences between metals' self-diffusion were off by 0.50 eV, or 54% of their measured size. Most guests' measurements are of the triple product, which includes segregation, and were compared with the route's top over the guest in the perfect crystal. The median of three of our higher-energy boundaries stood for a polycrystal. Each was taken in its easiest direction, though a real polycrystal needs the harder ones too.", "clean_boundary": {"method": "r²SCAN", "crystal": "hcp", "disorientation_deg": 57.59, "energy_J_m2": 0.591, "excess_volume_A": 0.06, "work_of_separation_J_m2": 5.73, "roomiest_hole_radius_A": 1.89, "roomiest_hole_radius_in_the_bulk_A": 1.89, "repeat_in_coincidence_cells": 1, "found_by": "A search of 1,969 trials on interatomic potentials, ranked by the learned PET-MAD, varied the grains' slide, the boundary's number of atoms and its repeat, at the crystal's composition. r²SCAN relaxed the lowest candidates, and this is the lowest of those that ended soundly, or the simplest that ties with it."}, "in_the_perfect_crystal": [{"defect": "As on a site", "searched": {"PET-MAD": {"starts": 5, "forms": 1}, "r²SCAN": {"forms": 1}}, "forms": [{"form": "A", "As": {"neighbours_A": {"Ru": [2.66, 2.66, 2.66, 2.66, 2.66, 2.67, 2.73, 2.74, 2.74, 2.74, 2.74, 2.74]}, "next_atom_beyond_those_A": 3.78, "Voronoi_volume_A3": 13.9, "from_the_nearest_Ru_site_A": 0.0, "Bader_charge_e": -0.15}, "over_the_lowest_form_eV": {"r²SCAN": 0.0}}], "lowest_form_over_the_lowest_state_of_As_here_eV": {"r²SCAN": 0.0, "PBEsol": 0.0, "RPBE": 0.0}}, {"defect": "As in place of Ru, with one Ru vacancy", "searched": {"PET-MAD": {"starts": 40, "forms": 11, "paths": 30}, "r²SCAN": {"forms": 2, "paths": 3, "further_tops_looked_at": 1}}, "forms": [{"form": "A", "As": {"neighbours_A": {"Ru": [2.6, 2.6, 2.63, 2.63, 2.72, 2.73, 2.74, 2.75, 2.75, 2.81, 2.81]}, "next_atom_beyond_those_A": 3.7, "Voronoi_volume_A3": 15.2, "from_the_nearest_Ru_site_A": 0.13, "Bader_charge_e": -0.17}, "emptiest_Ru_site_before_it_was_emptied": {"neighbours_A": {"Ru": [2.64, 2.64, 2.64, 2.64, 2.64, 2.64, 2.7, 2.7, 2.7, 2.7, 2.7, 2.7]}, "next_atom_beyond_those_A": 3.78, "Voronoi_volume_A3": 13.5}, "nearest_atom_to_that_site_now_A": 2.51, "As_to_that_A": 2.51, "over_the_lowest_form_eV": {"r²SCAN": 0.0}}], "lowest_form_over_the_lowest_state_of_As_here_eV": {"r²SCAN": 2.22, "PBEsol": 2.45, "RPBE": 2.1}, "main_hops": [{"hop": 1, "between_forms": ["A", "A"], "atoms_that_move_A": [["As", 2.38]], "As_at_the_top": {"neighbours_A": {"Ru": [2.39, 2.39, 2.39, 2.39]}, "next_atom_beyond_those_A": 3.01, "Voronoi_volume_A3": 17.1, "Bader_charge_e": 0.04}, "top_over_its_two_ends_eV": {"r²SCAN": [0.39, 0.39]}, "top_over_the_lowest_form_eV": {"r²SCAN": 0.39}}, {"hop": 2, "between_forms": ["A", "A"], "atoms_that_move_A": [["Ru", 2.69]], "Ru_at_the_top": {"neighbours_A": {"As": [2.36], "Ru": [2.44, 2.54, 2.55, 2.76, 2.76, 2.96, 2.97]}, "next_atom_beyond_those_A": 3.39, "Voronoi_volume_A3": 17.0, "Bader_charge_e": 0.04}, "top_over_its_two_ends_eV": {"r²SCAN": [1.95, 1.95]}, "top_over_the_lowest_form_eV": {"r²SCAN": 1.95}}], "lowest_route_in_any_direction": {"hops_in_a_repeat": 5, "repeat_A": 2.7, "highest_hop": 2, "migration_barrier_eV": {"r²SCAN": 1.95, "PBEsol": 2.03, "RPBE": 1.8}}}, {"defect": "As as an interstitial, or on a site beside an interstitial Ru atom", "not_calculated": "The learned potential put this defect's forms, and any routes that it found, over 1 eV above another's."}], "at_the_boundary": [{"defect": "As on a site", "searched": {"PET-MAD": {"starts": 22, "forms": 6}, "r²SCAN": {"forms": 1}}, "forms": [{"form": "A", "As": {"height_A": 0.0, "neighbours_A": {"Ru": [2.53, 2.53, 2.62, 2.62, 2.63, 2.63, 2.63, 2.67, 2.67, 2.72, 2.73]}, "next_atom_beyond_those_A": 3.71, "Voronoi_volume_A3": 13.3, "from_the_nearest_Ru_site_A": 0.07, "Bader_charge_e": -0.17}, "over_the_lowest_form_eV": {"r²SCAN": 0.0}}], "lowest_form_over_the_lowest_state_of_As_here_eV": {"r²SCAN": 0.0, "PBEsol": 0.0, "RPBE": 0.0}}, {"defect": "As in place of Ru, with one Ru vacancy", "searched": {"PET-MAD": {"starts": 134, "forms": 109, "paths": 279}, "r²SCAN": {"forms": 9, "paths": 7, "further_tops_looked_at": 2}}, "forms": [{"form": "A", "As": {"height_A": 0.0, "neighbours_A": {"Ru": [2.5, 2.5, 2.57, 2.57, 2.61, 2.65, 2.67, 2.67, 2.72, 2.78]}, "next_atom_beyond_those_A": 3.6, "Voronoi_volume_A3": 14.2, "from_the_nearest_Ru_site_A": 0.09, "Bader_charge_e": -0.18}, "emptiest_Ru_site_before_it_was_emptied": {"height_A": 0.0, "neighbours_A": {"Ru": [2.53, 2.53, 2.61, 2.61, 2.61, 2.61, 2.62, 2.62, 2.62, 2.7, 2.7]}, "next_atom_beyond_those_A": 3.7, "Voronoi_volume_A3": 13.0}, "nearest_atom_to_that_site_now_A": 2.42, "As_to_that_A": 2.63, "over_the_lowest_form_eV": {"r²SCAN": 0.0}}, {"form": "B", "As": {"height_A": 0.08, "neighbours_A": {"Ru": [2.51, 2.55, 2.58, 2.59, 2.6, 2.62, 2.68, 2.71, 2.75, 2.76]}, "next_atom_beyond_those_A": 3.65, "Voronoi_volume_A3": 14.6, "from_the_nearest_Ru_site_A": 0.17, "Bader_charge_e": -0.18}, "emptiest_Ru_site_before_it_was_emptied": {"height_A": 1.88, "neighbours_A": {"Ru": [2.61, 2.61, 2.61, 2.67, 2.68, 2.68, 2.7, 2.7, 2.72, 2.72, 2.72, 2.72]}, "next_atom_beyond_those_A": 3.76, "Voronoi_volume_A3": 13.6}, "nearest_atom_to_that_site_now_A": 2.46, "As_to_that_A": 2.46, "over_the_lowest_form_eV": {"r²SCAN": 0.46}}, {"form": "C", "As": {"height_A": 1.8, "neighbours_A": {"Ru": [2.56, 2.58, 2.59, 2.64, 2.66, 2.71, 2.76, 2.78, 2.84, 2.86, 2.88]}, "next_atom_beyond_those_A": 3.63, "Voronoi_volume_A3": 15.0, "from_the_nearest_Ru_site_A": 0.18, "Bader_charge_e": -0.18}, "emptiest_Ru_site_before_it_was_emptied": {"height_A": 0.0, "neighbours_A": {"Ru": [2.53, 2.53, 2.61, 2.61, 2.61, 2.61, 2.62, 2.62, 2.62, 2.7, 2.7]}, "next_atom_beyond_those_A": 3.7, "Voronoi_volume_A3": 13.0}, "nearest_atom_to_that_site_now_A": 2.42, "As_to_that_A": 2.49, "over_the_lowest_form_eV": {"r²SCAN": 0.46}}, {"form": "D", "As": {"height_A": 0.0, "neighbours_A": {"Ru": [2.5, 2.53, 2.61, 2.62, 2.62, 2.65, 2.67, 2.67, 2.68, 2.71, 2.73]}, "next_atom_beyond_those_A": 3.71, "Voronoi_volume_A3": 13.3, "from_the_nearest_Ru_site_A": 0.06, "Bader_charge_e": -0.17}, "emptiest_Ru_site_before_it_was_emptied": {"height_A": 2.28, "neighbours_A": {"Ru": [2.53, 2.61, 2.63, 2.63, 2.68, 2.68, 2.68, 2.68, 2.7, 2.7, 2.89, 2.89]}, "next_atom_beyond_those_A": 3.7, "Voronoi_volume_A3": 13.7}, "nearest_atom_to_that_site_now_A": 2.4, "As_to_that_A": 4.56, "over_the_lowest_form_eV": {"r²SCAN": 0.81}}, {"form": "E", "As": {"height_A": 0.4, "neighbours_A": {"Ru": [2.57, 2.58, 2.58, 2.63, 2.66, 2.67, 2.7, 2.88, 2.98, 3.06]}, "next_atom_beyond_those_A": 3.23, "Voronoi_volume_A3": 16.0, "from_the_nearest_Ru_site_A": 0.41, "Bader_charge_e": -0.15}, "emptiest_Ru_site_before_it_was_emptied": {"height_A": 1.88, "neighbours_A": {"Ru": [2.61, 2.61, 2.61, 2.67, 2.68, 2.68, 2.7, 2.7, 2.72, 2.72, 2.72, 2.72]}, "next_atom_beyond_those_A": 3.76, "Voronoi_volume_A3": 13.6}, "nearest_atom_to_that_site_now_A": 2.4, "As_to_that_A": 2.4, "over_the_lowest_form_eV": {"r²SCAN": 1.32}}, {"form": "F", "As": {"height_A": 1.85, "neighbours_A": {"Ru": [2.5, 2.59, 2.62, 2.66, 2.68, 2.72, 2.75, 2.76, 2.81, 2.84, 2.88]}, "next_atom_beyond_those_A": 3.61, "Voronoi_volume_A3": 15.3, "from_the_nearest_Ru_site_A": 0.19, "Bader_charge_e": -0.17}, "emptiest_Ru_site_before_it_was_emptied": {"height_A": 0.0, "neighbours_A": {"Ru": [2.62, 2.62, 2.62, 2.7, 2.7, 2.72, 2.72, 2.72, 2.72, 2.89, 2.89, 2.89, 2.89]}, "next_atom_beyond_those_A": 3.77, "Voronoi_volume_A3": 14.1}, "nearest_atom_to_that_site_now_A": 2.55, "As_to_that_A": 2.58, "over_the_lowest_form_eV": {"r²SCAN": 1.33}}], "lowest_form_over_the_lowest_state_of_As_here_eV": {"r²SCAN": 1.63, "PBEsol": 1.8, "RPBE": 1.55}, "main_hops": [{"hop": 1, "between_forms": ["C", "B"], "atoms_that_move_A": [["As", 2.34]], "As_at_the_top": {"height_A": 0.9, "neighbours_A": {"Ru": [2.31, 2.37, 2.41, 2.46]}, "next_atom_beyond_those_A": 2.87, "Voronoi_volume_A3": 16.7, "Bader_charge_e": 0.02}, "top_over_its_two_ends_eV": {"r²SCAN": [0.55, 0.56]}, "top_over_the_lowest_form_eV": {"r²SCAN": 1.01}}, {"hop": 2, "between_forms": ["F", "E"], "atoms_that_move_A": [["As", 2.25]], "As_at_the_top": {"height_A": 1.07, "neighbours_A": {"Ru": [2.36, 2.39, 2.43, 2.46]}, "next_atom_beyond_those_A": 2.85, "Voronoi_volume_A3": 17.4, "Bader_charge_e": 0.0}, "top_over_its_two_ends_eV": {"r²SCAN": [0.25, 0.26]}, "top_over_the_lowest_form_eV": {"r²SCAN": 1.58}}, {"hop": 3, "between_forms": ["D", "B"], "atoms_that_move_A": [["Ru", 2.51]], "Ru_at_the_top": {"height_A": 1.92, "neighbours_A": {"Ru": [2.48, 2.49, 2.55, 2.58, 2.79, 2.89, 2.93, 3.05, 3.11]}, "next_atom_beyond_those_A": 3.18, "Voronoi_volume_A3": 17.2, "Bader_charge_e": 0.04}, "top_over_its_two_ends_eV": {"r²SCAN": [1.2, 1.56]}, "top_over_the_lowest_form_eV": {"r²SCAN": 2.01}}, {"hop": 4, "between_forms": ["D", "D"], "atoms_that_move_A": [["Ru", 2.63]], "Ru_at_the_top": {"height_A": 2.11, "neighbours_A": {"Ru": [2.44, 2.54, 2.54, 2.54, 2.58, 2.65, 2.71, 2.75]}, "next_atom_beyond_those_A": 3.31, "Voronoi_volume_A3": 16.2, "Bader_charge_e": 0.06}, "top_over_its_two_ends_eV": {"r²SCAN": [1.29, 1.29]}, "top_over_the_lowest_form_eV": {"r²SCAN": 2.1}}, {"hop": 5, "between_forms": ["C", "F"], "atoms_that_move_A": [["Ru", 2.64]], "Ru_at_the_top": {"height_A": 0.14, "neighbours_A": {"As": [2.41], "Ru": [2.47, 2.51, 2.57, 2.76, 2.92, 3.0]}, "next_atom_beyond_those_A": 3.06, "Voronoi_volume_A3": 17.3, "Bader_charge_e": 0.03}, "top_over_its_two_ends_eV": {"r²SCAN": [2.26, 1.39]}, "top_over_the_lowest_form_eV": {"r²SCAN": 2.72}}], "lowest_route_along_[1-210]": {"hops_in_a_repeat": 6, "repeat_A": {"[1-210]": 2.7, "[10-1-2]": 0.0}, "highest_hop": 4, "migration_barrier_eV": {"r²SCAN": 2.1, "PBEsol": 2.19, "RPBE": 1.95}}, "lowest_route_along_[10-1-2]": {"hops_in_a_repeat": 9, "repeat_A": {"[1-210]": 1.35, "[10-1-2]": 4.86}, "highest_hop": 5, "migration_barrier_eV": {"r²SCAN": 2.72, "PBEsol": 2.8, "RPBE": 2.49}}}, {"defect": "As as an interstitial, or on a site beside an interstitial Ru atom", "not_calculated": "The learned potential put this defect's forms, and any routes that it found, over 1 eV above another's."}], "result": {"in the perfect crystal": {"carried_in_r²SCAN_by": "As in place of Ru, with one Ru vacancy", "activation_energy_eV": {"r²SCAN": 4.18, "PBEsol": 4.48, "RPBE": 3.9}}, "along [1-210]": {"carried_in_r²SCAN_by": "As in place of Ru, with one Ru vacancy", "activation_energy_eV": {"r²SCAN": 3.73, "PBEsol": 3.99, "RPBE": 3.49}}, "along [10-1-2]": {"carried_in_r²SCAN_by": "As in place of Ru, with one Ru vacancy", "activation_energy_eV": {"r²SCAN": 4.35, "PBEsol": 4.61, "RPBE": 4.04}}, "segregation_energy_eV_negative_if_bound": {"r²SCAN": -0.83, "PBEsol": -0.84, "RPBE": -0.76}, "easiest_top_over_the_lowest_state_in_the_perfect_crystal_eV": {"r²SCAN": 2.9, "PBEsol": 3.15, "RPBE": 2.73}, "easiest_direction_less_the_perfect_crystal_eV": {"r²SCAN": -0.44, "PBEsol": -0.49, "RPBE": -0.41}, "agreement": "The methods agree on the sign. In r²SCAN, PBEsol and RPBE the activation energy is lower along the boundary. They span 0.08 eV, or 16% of the largest.", "with_the_segregation_energy_counted": {"about": "That difference plus the segregation energy is the change in the activation energy of the flux of As, while it's dilute and in equilibrium with the perfect crystal. A strongly bound one soon fills its sites, and then gains less.", "easiest_direction_less_the_perfect_crystal_eV": {"r²SCAN": -1.28, "PBEsol": -1.33, "RPBE": -1.17}, "agreement": "The methods agree on the sign. In r²SCAN, PBEsol and RPBE that flux has a lower activation energy along the boundary. They span 0.16 eV, or 12% of the largest."}, "log10_rates": {"about": "The common logarithm of (kT/h) exp(−E/kT), per second, with that activation energy as E. The prefactor is assumed, and entropies and correlation are left out, so it may be off by a few powers of ten.", "at_100_C": {"easiest direction": {"r²SCAN": -37.5, "PBEsol": -41.0, "RPBE": -34.2, "spread": 6.8}, "perfect crystal": {"r²SCAN": -43.6, "PBEsol": -47.6, "RPBE": -39.8, "spread": 7.8}}, "at_400_C": {"easiest direction": {"r²SCAN": -14.8, "PBEsol": -16.7, "RPBE": -13.0, "spread": 3.7}, "perfect crystal": {"r²SCAN": -18.1, "PBEsol": -20.4, "RPBE": -16.1, "spread": 4.3}}}}, "structures": {"of": "As in place of Ru, with one Ru vacancy, at the boundary, relaxed in r²SCAN", "cell_A": [[6.7603, -4.8633, 0.0], [6.7603, 4.8633, 0.0], [0.0, 0.0, 28.8611]], "boundary_at_z_A": 14.43, "symbols": "Ru Ru Ru Ru Ru Ru Ru Ru Ru Ru Ru Ru Ru Ru Ru Ru Ru Ru Ru Ru Ru Ru Ru Ru Ru Ru Ru Ru Ru Ru Ru Ru Ru Ru Ru Ru Ru Ru Ru Ru Ru Ru Ru Ru Ru Ru Ru Ru Ru Ru Ru Ru Ru Ru Ru Ru Ru Ru Ru Ru Ru Ru Ru Ru Ru Ru Ru Ru Ru Ru Ru Ru Ru Ru Ru Ru Ru Ru Ru Ru Ru Ru Ru Ru Ru Ru Ru Ru Ru Ru Ru Ru Ru Ru Ru Ru Ru Ru Ru Ru Ru Ru Ru Ru Ru Ru Ru Ru Ru Ru Ru Ru Ru Ru Ru Ru Ru Ru Ru Ru Ru Ru Ru Ru Ru Ru Ru Ru Ru Ru Ru Ru Ru Ru Ru Ru Ru Ru As", "lowest_form_A": [[2.03, 2.2, 0.0], [0.68, 4.43, 0.0], [0.68, 0.77, 1.88], [0.68, 0.77, 26.98], [4.73, 2.2, 0.0], [3.38, 4.43, 0.0], [3.38, 0.77, 1.88], [3.38, 0.77, 26.98], [7.44, 2.2, 0.0], [6.08, 4.43, 0.0], [6.08, 0.77, 1.88], [6.08, 0.77, 26.98], [10.14, 2.2, 0.0], [8.79, 4.43, 0.0], [8.79, 0.77, 1.88], [8.79, 0.77, 26.98], [12.84, 2.2, 0.0], [11.49, 4.43, 0.0], [11.49, 0.77, 1.88], [11.49, 0.77, 26.98], [0.67, 3.35, 2.28], [2.03, 1.85, 3.98], [-0.68, 4.47, 4.3], [0.67, 2.98, 6.03], [2.02, 0.74, 6.38], [-0.68, 4.11, 8.1], [0.67, 1.87, 8.44], [2.03, 0.39, 10.16], [-0.7, 3.01, 10.5], [0.68, 1.51, 12.21], [0.67, 4.09, 12.56], [-0.68, 2.69, 14.43], [0.67, 4.09, 16.3], [0.68, 1.51, 16.65], [-0.7, 3.01, 18.36], [2.03, 0.39, 18.7], [0.67, 1.87, 20.42], [-0.68, 4.11, 20.77], [2.02, 0.74, 22.48], [0.67, 2.98, 22.83], [-0.68, 4.47, 24.56], [2.03, 1.85, 24.88], [0.68, 3.34, 26.58], [3.38, 3.35, 2.28], [4.73, 1.85, 3.98], [2.03, 4.47, 4.31], [3.38, 2.99, 6.03], [4.73, 0.74, 6.38], [2.03, 4.11, 8.09], [3.38, 1.86, 8.44], [4.72, 0.38, 10.15], [2.03, 2.98, 10.49], [3.39, 1.5, 12.26], [3.37, 4.08, 12.56], [2.08, 2.68, 14.43], [3.37, 4.08, 16.3], [3.39, 1.5, 16.6], [2.03, 2.98, 18.37], [4.72, 0.38, 18.71], [3.38, 1.86, 20.42], [2.03, 4.11, 20.77], [4.73, 0.74, 22.48], [3.38, 2.98, 22.83], [2.03, 4.47, 24.56], [4.73, 1.85, 24.88], [3.38, 3.34, 26.58], [6.08, 3.34, 2.28], [7.44, 1.86, 3.99], [4.73, 4.47, 4.31], [6.08, 2.98, 6.03], [7.43, 0.74, 6.38], [4.73, 4.11, 8.09], [6.08, 1.87, 8.44], [7.44, 0.38, 10.15], [4.73, 2.99, 10.5], [6.08, 1.5, 12.17], [6.04, 4.09, 12.52], [4.66, 2.64, 14.43], [6.04, 0.42, 14.43], [6.04, 4.09, 16.34], [6.08, 1.5, 16.69], [4.73, 2.99, 18.36], [7.44, 0.38, 18.71], [6.08, 1.87, 20.43], [4.73, 4.11, 20.77], [7.43, 0.74, 22.48], [6.08, 2.98, 22.83], [4.73, 4.47, 24.56], [7.44, 1.86, 24.87], [6.08, 3.34, 26.58], [8.79, 3.34, 2.28], [10.14, 1.86, 3.99], [7.44, 4.47, 4.31], [8.79, 2.98, 6.03], [10.14, 0.74, 6.38], [7.44, 4.12, 8.09], [8.79, 1.87, 8.43], [10.14, 0.38, 10.14], [7.45, 3.0, 10.5], [8.79, 1.5, 12.18], [8.82, 4.08, 12.54], [7.45, 2.63, 14.43], [8.78, 0.41, 14.43], [8.82, 4.08, 16.32], [8.79, 1.5, 16.68], [7.45, 3.0, 18.36], [10.14, 0.38, 18.72], [8.79, 1.87, 20.43], [7.44, 4.11, 20.77], [10.14, 0.74, 22.48], [8.79, 2.98, 22.83], [7.44, 4.47, 24.55], [10.14, 1.86, 24.87], [8.79, 3.34, 26.58], [11.49, 3.34, 2.28], [12.84, 1.85, 3.98], [10.14, 4.47, 4.31], [11.49, 2.98, 6.03], [12.84, 0.74, 6.38], [10.14, 4.12, 8.08], [11.49, 1.87, 8.43], [12.84, 0.38, 10.16], [10.12, 3.0, 10.49], [11.48, 1.5, 12.17], [11.49, 4.1, 12.56], [10.15, 2.64, 14.43], [11.49, 0.4, 14.43], [11.49, 4.1, 16.3], [11.48, 1.5, 16.69], [10.13, 3.0, 18.38], [12.84, 0.38, 18.7], [11.49, 1.87, 20.43], [10.14, 4.12, 20.78], [12.84, 0.74, 22.48], [11.49, 2.98, 22.83], [10.14, 4.47, 24.56], [12.84, 1.85, 24.88], [11.49, 3.34, 26.58], [0.76, 0.38, 14.43]], "top_of_the_easiest_route_A": [[2.03, 2.2, 0.0], [0.68, 4.43, 0.0], [0.68, 0.77, 1.88], [0.68, 0.77, 26.98], [4.73, 2.2, 0.0], [3.38, 4.43, 0.0], [3.38, 0.77, 1.88], [3.38, 0.77, 26.98], [7.44, 2.2, 0.0], [6.08, 4.43, 0.0], [6.08, 0.77, 1.88], [6.08, 0.77, 26.98], [10.14, 2.2, 0.0], [8.79, 4.43, 0.0], [8.79, 0.77, 1.88], [8.79, 0.77, 26.98], [12.84, 2.2, 0.0], [11.49, 4.43, 0.0], [11.49, 0.77, 1.88], [11.49, 0.77, 26.98], [0.67, 3.34, 2.28], [2.02, 1.85, 3.98], [-0.68, 4.46, 4.3], [0.67, 2.98, 6.02], [2.03, 0.72, 6.37], [-0.68, 4.08, 8.08], [0.66, 1.84, 8.42], [2.03, 0.36, 10.14], [-0.69, 2.96, 10.48], [0.66, 1.4, 12.18], [0.69, 3.95, 12.6], [-0.67, 2.71, 14.43], [0.69, 4.15, 16.26], [0.69, 1.56, 16.69], [-0.66, 3.02, 18.39], [2.04, 0.41, 18.73], [0.68, 1.89, 20.44], [-0.67, 4.13, 20.79], [2.04, 0.76, 22.5], [0.68, 3.0, 22.84], [-0.67, 4.48, 24.56], [2.03, 1.86, 24.88], [0.68, 3.35, 26.58], [3.37, 3.34, 2.28], [4.72, 1.84, 3.98], [2.02, 4.46, 4.3], [3.38, 2.97, 6.02], [4.72, 0.73, 6.37], [2.01, 4.09, 8.08], [3.36, 1.85, 8.42], [4.71, 0.34, 10.13], [2.02, 2.96, 10.48], [3.4, 1.47, 12.14], [3.4, 4.01, 12.55], [2.05, 2.69, 14.44], [3.41, 0.4, 14.4], [3.39, 4.13, 16.33], [3.4, 1.52, 16.71], [2.04, 3.03, 18.39], [4.75, 0.4, 18.73], [3.39, 1.89, 20.45], [2.04, 4.13, 20.78], [4.74, 0.76, 22.49], [3.39, 3.0, 22.84], [2.03, 4.48, 24.56], [4.74, 1.86, 24.88], [3.38, 3.35, 26.58], [6.08, 3.34, 2.28], [7.43, 1.85, 3.98], [4.73, 4.46, 4.3], [6.07, 2.97, 6.02], [7.43, 0.74, 6.37], [4.71, 4.1, 8.1], [6.06, 1.84, 8.42], [7.41, 0.35, 10.13], [4.75, 2.95, 10.49], [6.1, 3.86, 12.5], [4.72, 2.68, 14.51], [6.11, 0.51, 14.26], [6.05, 4.12, 16.37], [6.1, 1.52, 16.67], [4.75, 3.03, 18.38], [7.44, 0.4, 18.72], [6.1, 1.89, 20.44], [4.74, 4.13, 20.78], [7.44, 0.76, 22.49], [6.09, 3.0, 22.84], [4.74, 4.48, 24.56], [7.44, 1.86, 24.88], [6.08, 3.35, 26.58], [8.78, 3.34, 2.28], [10.14, 1.84, 3.98], [7.43, 4.46, 4.3], [8.78, 2.97, 6.02], [10.13, 0.73, 6.37], [7.43, 4.11, 8.02], [8.78, 1.84, 8.42], [10.13, 0.34, 10.14], [7.42, 3.05, 10.38], [7.66, 1.6, 12.32], [8.81, 3.98, 12.53], [7.45, 2.69, 14.61], [8.83, 0.47, 14.33], [8.85, 4.12, 16.37], [8.8, 1.52, 16.69], [7.45, 3.02, 18.39], [10.15, 0.4, 18.73], [8.8, 1.89, 20.44], [7.44, 4.13, 20.79], [10.15, 0.76, 22.49], [8.8, 3.0, 22.84], [7.44, 4.48, 24.56], [10.14, 1.86, 24.88], [8.79, 3.35, 26.58], [11.49, 3.34, 2.28], [12.84, 1.85, 3.98], [10.13, 4.46, 4.3], [11.48, 2.98, 6.02], [12.82, 0.72, 6.37], [10.14, 4.09, 8.11], [11.48, 1.85, 8.42], [12.82, 0.35, 10.14], [10.09, 2.95, 10.51], [11.48, 1.46, 12.14], [11.48, 4.01, 12.55], [10.19, 2.68, 14.52], [11.51, 0.4, 14.4], [11.52, 4.13, 16.32], [11.5, 1.53, 16.7], [10.15, 3.03, 18.38], [12.86, 0.41, 18.73], [11.5, 1.89, 20.44], [10.15, 4.13, 20.78], [12.85, 0.76, 22.5], [11.5, 3.0, 22.84], [10.14, 4.48, 24.56], [12.85, 1.86, 24.88], [11.49, 3.35, 26.58], [0.69, 0.4, 14.44]]}, "run_times": ["search for forms and paths on the learned potential PET-MAD, 15 runs (95 to 140 atoms): 2 to 3,051 s each on 8 vCPUs (AMD EPYC, Intel Xeon).", "search for forms and paths on the learned potential PET-MAD, 2 runs (139 to 141 atoms): 788 to 6,570 s each on 16 vCPUs (AMD EPYC).", "force constants on the learned potential PET-MAD, from which DFT's optimiser starts, 8 runs (139 to 140 atoms): 35 to 125 s each on 8 vCPUs (AMD EPYC, Intel Xeon).", "r²SCAN relaxations of forms, paths and saddles in the DFT code, 8 runs (139 to 140 atoms): 17 to 83 s each on one H100.", "r²SCAN single point, with a search for lower electronic states, in the DFT code, 12 runs (139 to 140 atoms): 47 to 65 s each on one H100.", "PBEsol stresses of the perfect crystal, for its lattice, in the DFT code (2 atoms): 13 s on 16 vCPUs (AMD EPYC).", "PBEsol single point, with a search for lower electronic states, in the DFT code, 4 runs (139 to 140 atoms): 25 to 30 s each on one H100.", "RPBE stresses of the perfect crystal, for its lattice, in the DFT code (2 atoms): 13 s on 16 vCPUs (AMD EPYC).", "RPBE single point, with a search for lower electronic states, in the DFT code, 4 runs (139 to 140 atoms): 27 to 42 s each on one H100.", "r²SCAN single point, with a search for lower electronic states, in the DFT code (140 atoms): 725 s on 16 vCPUs (AMD EPYC).", "PBEsol single point, with a search for lower electronic states, in the DFT code (140 atoms): 348 s on 16 vCPUs (AMD EPYC).", "RPBE single point, with a search for lower electronic states, in the DFT code (140 atoms): 343 s on 16 vCPUs (AMD EPYC).", "r²SCAN relaxations of forms, paths and saddles in the DFT code, 7 runs (95 to 96 atoms): 157 to 652 s each on 8 vCPUs (AMD EPYC 9755).", "r²SCAN single point, with a search for lower electronic states, in the DFT code, 5 runs (95 to 96 atoms): 676 to 1,375 s each on 8 vCPUs (AMD EPYC, AMD EPYC 9755).", "PBEsol single point, with a search for lower electronic states, in the DFT code, 4 runs (95 to 96 atoms): 238 to 555 s each on 8 vCPUs (AMD EPYC, AMD EPYC 9755).", "RPBE single point, with a search for lower electronic states, in the DFT code, 4 runs (95 to 96 atoms): 251 to 683 s each on 8 vCPUs (AMD EPYC, AMD EPYC 9755)."]}